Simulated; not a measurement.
{"formula": "AuTeI", "space_group": "P2_1/c", "property": "an insulator's quasiparticle gap, as photoemission measures it", "method": {"name": "G₀W₀, starting from the crystal as relaxed in r²SCAN+rVV10", "program": "dft", "settings": {"start": "HSE06"}, "as_run": ["G₀W₀ from HSE06, by the DFT code, on the structure that r²SCAN+rVV10 relaxed in the DFT code, with the screening's full dependence on frequency and without spin–orbit coupling or phonons."], "by_quantity": ["band gap, least direct gap: G₀W₀ from HSE06"], "in_general": "One step of many-body perturbation theory corrects a starting functional's band edges for screened exchange and correlation. Excitons, phonons and spin–orbit coupling, which usually lower absorption edges, are left out. Started from r²SCAN it averaged 0.1 eV above 24 simple solids' measured gaps, and started from HSE06 0.3, scattering by 0.2. From r²SCAN, shallow filled d levels left gaps too narrow, by 1.4 eV in CuCl and 0.5 in ZnO, probably partly because our basis is incomplete. The DFT code calculates the quasiparticle levels. Our own scripts extrapolate them in plane waves and k-points, interpolate the corrections onto the crystal's denser bands, and for heavy atoms may estimate spin–orbit coupling from its effect in r²SCAN."}, "notes": ["G₀W₀ from HSE06, by the DFT code, on the structure that r²SCAN+rVV10 relaxed in the DFT code, with the screening's full dependence on frequency and without spin–orbit coupling or phonons."], "caution": "Some of these results are doubtful; see the notes after them.", "structure": {"cell": {"a": 7.282, "b": 7.672, "c": 7.309, "beta": 105.5}, "sites": [["Au", "4e", 0.0312, 0.1372, 0.2663], ["Te", "4e", 0.1764, 0.634, 0.9862], ["I", "4e", 0.3214, 0.0899, 0.1063]], "relaxed_in": "r²SCAN+rVV10", "starting_structure": "a measured one from the Crystallography Open Database"}, "values": {"band_gap_by_G₀W₀_from_HSE06_in_eV": 1.66, "least_direct_gap_by_G₀W₀_from_HSE06_in_eV": 1.72, "excess_of_the_least_direct_gap_over_the_band_gap_by_G₀W₀_from_HSE06_in_eV": 0.06}, "notes_on_the_results": {"notes": ["Band gap by G₀W₀: 1.66 eV, indirect, from a point near k = (0.17, 0, 0.17) to a point near k = (0, 0.4, 0). The least direct gap is 1.72 eV, at a point near k = (0.03, 0.39, 0.08). Here k is in the reciprocal axes of the conventional cell.", "In HSE06, G₀W₀'s two edge states lie 1.40 eV apart. With bare exact exchange in place of HSE06's exchange and correlation they would lie 5.5 eV apart, so screening takes back 3.8 eV. The quasiparticles' weights Z are 0.76 at the top and 0.77 at the bottom.", "Convergence: 16 k-points, with the screening and the empty bands cut off at 100 eV, give an unconverged 1.73 eV. Extrapolating the mesh, from 8 and 16 points, changes that by 0.00 eV. Extrapolating the basis, by runs with harder PAW files and cutoffs of up to 260 eV on a coarser mesh, from r²SCAN, and by a remainder that is fitted to higher cutoffs in small cells, changes it by −0.07 eV. An edge lies between the mesh's points, where the correction is interpolated. The numerical error is about ±0.06 eV, mostly from the basis."], "on_the_method": {"caveats": ["An edge lies between the mesh's points, where the correction is interpolated. The numerical error is about ±0.06 eV, mostly from the basis."], "uncertainty_of_the_calculation": {"band gap": "0.06 eV"}}}, "run_times": {"this_calculation": ["G₀W₀@HSE06 quasiparticle energies with their ground state, 2 runs (12 atoms, 997 bands, 100 eV screening cutoff): 67 s (2×2×2 k-mesh) and 99 s (16 k-points) on 16 vCPUs (Intel Xeon).", "G₀W₀@r²SCAN quasiparticle energies with their ground state, 3 runs (12 atoms, 2 k-points): from 20 s (997 bands, 100 eV screening cutoff) to 86 s (1,998 bands, 165 eV screening cutoff) on 4 vCPUs (AMD EPYC), summing to 2.5 min.", "G₀W₀@r²SCAN quasiparticle energies with their ground state (12 atoms, 2 k-points, 3,850 bands, 260 eV screening cutoff): 3.3 min on 16 vCPUs (Intel Xeon).", "r²SCAN+rVV10 single point with band energies (12 atoms, 30 k-points, bands at 2 k-points): 41 s on 4 vCPUs (Intel Xeon).", "r²SCAN single point (12 atoms, 30 k-points): 7 s on 4 vCPUs (AMD EPYC).", "r²SCAN single point (12 atoms, 5×5×5 k-mesh): 15 s on 16 vCPUs (Intel Xeon).", "r²SCAN single point with band energies, 3 runs (12 atoms, 30 k-points): from 13 s (bands at 74 k-points) to 17 s (bands at 79 k-points) on 16 vCPUs, summing to 46 s.", "r²SCAN single point with band energies (12 atoms, 30 k-points, bands at 4 k-points): 37 s on 4 vCPUs (Intel Xeon).", "r²SCAN+SOC single point with band energies (12 atoms, 30 k-points, with a search for the band edges over many further k-points): 22 s on 16 vCPUs (Intel Xeon).", "Together these used 2.2 vCPU-hours."]}}